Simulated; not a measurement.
{"formula": "Co6AlGe", "space_group": "P4/mmm", "property": "magnetic ground state among collinear orders", "method": {"name": "r²SCAN", "program": "dft", "known_error": "On metals of V to Ni other than oxides and halides in our tests, it told rightly whether a magnet has a net moment or is an antiferromagnet in 82 of 96, made strong magnets' net moments 14% too large on average, and gave moments to 13 of 22 that have no magnetic order. Its competing phases and elements may have used one too. Put on one zero, their energies agreed within 0.13 meV per atom in nine of ten, but about one magnetic run in fifty ended in another state."}, "notes": ["The moments are spins alone, and a site's is that within a sphere whose radius is about 0.4 of its atom's shortest bond.", "A label such as Co1 counts that element's sites, in the structure's order.", "Moments that are too large can reverse the polarisation's sign, as they do in iron.", "r²SCAN puts the magnetic metals Cr, Fe and Co too low in energy beside many of their compounds, so one that has been made can seem unstable, most of all where that element is among its competing phases.", "In our tests r²SCAN made most magnetic metals' net moments too large, a few by over half. A weak moment can be several times too large, and even a large one may not be real."], "caution": "Some of these results are doubtful; see the notes after them.", "values": {"magnetic_order": "ferromagnetic", "kind_of_order_is_decided_in_this_method": true, "net_moment_μB_per_formula_unit": 9.18, "magnetisation_T": 1.18, "site_moments_μB": {"Co1": 1.96, "Co2": 1.98, "Co3": 1.49, "Al": -0.06}, "spin_polarisation_at_fermi_level_percent": -15, "list_of_orders": [{"order": "parallel spins", "energy_meV_per_magnetic_atom": 0}, {"order": "spins opposed in none of the Co1–Co3 pairs at 2.44 Å, half of the Co2–Co3 pairs at 2.46 Å and none of the Co3–Co3 pairs at 2.79 Å", "energy_meV_per_magnetic_atom": 98}, {"order": "spins opposed in half of the Co1–Co3 pairs at 2.44 Å, none of the Co2–Co3 pairs at 2.46 Å and all of the Co3–Co3 pairs at 2.79 Å", "energy_meV_per_magnetic_atom": 105}]}, "structure": {"cell": {"a": 3.998, "c": 5.657}, "sites": [["Co", "1a", 0, 0, 0], ["Co", "1d", 0.5, 0.5, 0.5], ["Co", "4i", 0, 0.5, 0.247], ["Al", "1b", 0, 0, 0.5], ["Ge", "1c", 0.5, 0.5, 0]], "relaxed_in": "r²SCAN", "starting_structure": "a calculated one from the Open Quantum Materials Database"}, "ground_state": {"method": "r²SCAN", "program": "dft", "energy_above_hull_meV_per_atom": 27}, "notes_on_the_results": {"notes": ["By their coarse meshes of k-points, the list's energies can be several meV off.", "The polarisation is averaged over about 0.1 eV, and is negative since it favours the minority spin.", "This is the lowest state found from 16 collinear starts. The list's distances and energies, per Co, are from rougher runs with fewer k-points, on the structure relaxed from parallel spins. With the two compared states relaxed and with the full k-points, the best other state of short period (spins opposed in half of the Co1–Co3 pairs at 2.44 Å, half of Co2–Co3 at 2.46 Å and all of Co3–Co3 at 2.79 Å) lies 150 meV per Co higher. An order that turns over less often, as with two layers up and two down, lies closer to parallel spins, at +80 meV per Co with the full k-points, but isn't counted as the best other state. At least one more order whose period is longer than the shortest in its direction lies closer too, and isn't counted either. The list leaves out further states, from +157 up."]}}